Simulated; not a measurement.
{"formula": "K3MgBr6", "space_group": "Cmc2_1", "property": "relaxed structure and formation energy", "method": {"name": "r²SCAN+rVV10", "program": "dft"}, "notes": ["A learned potential took the relaxation's first steps, and DFT finished it. No distortion of lower symmetry was looked for, except any that an order of spins or orbitals brings, so the crystal may be unstable against one.", "The hull is built from a list of measured and predicted phases of these elements, in the same method. Most of those were relaxed by a learned potential and then loosely by DFT, which in a few left the potential's cell as it was.", "The states at the Fermi level are averaged over about 0.1 eV.", "A label such as K1 counts that element's sites, in the structure's order.", "The formation energy is relative to bcc K, hcp Mg and solid Br₂.", "Our list of phases has no other structure of this formula, so none was compared."], "caution": "Some of these results are doubtful; see the notes after them.", "values": {"formation_energy_eV_per_atom": -1.625, "energy_above_hull_meV_per_atom": 95, "cohesive_energy_eV_per_atom": 2.97, "band_gap_eV": 0.0, "states_at_fermi_level_per_eV_per_atom": 0.06, "unenhanced_sommerfeld_coefficient_mJ_per_K2_per_mol_of_atoms": 0.15, "density_g_per_cm3": 2.85, "volume_Å3_per_atom": 36.15, "magnetic_order": "none", "dimensions_of_bonding": 3, "is_polar": true, "nearest_neighbours_Å": {"Mg–Br": 2.46, "Br–Br": 3.08, "K–Br": 3.16}, "neighbours": {"K1": "7 Br at 3.19 to 3.37 Å", "K2": "7 Br (6 at 3.16 to 3.36 and 1 at 4.05 Å) and 1 Mg at 3.95 Å [1 more Br at 4.81 Å]", "Mg": "4 Br (1 at 2.46 and 3 at 2.49 Å) [MgBr₄ tetrahedron, angles 106 to 114°]", "Br1 and Br3": "1 Mg at 2.46 to 2.49 Å and 3 K at 3.16 to 3.36 Å", "Br2": "1 Mg at 2.49 Å and 4 K (2 at 3.32 and 2 at 4.05 Å)", "Br4": "2 Br at 3.08 Å and 4 K (2 at 3.31, 1 at 3.34 and 1 at 3.37 Å)"}, "shortest_distances_of_other_pairs_Å": {"K–Mg": 3.93}, "lowest_mixture_of_other_formulas": [{"formula": "KMgBr3", "space_group": "Pnma", "share_of_atoms": 0.5, "formation_energy_eV_per_atom": -1.839, "structure_is_from": "Alexandria"}, {"formula": "KBr", "space_group": "Fm-3m", "share_of_atoms": 0.3, "formation_energy_eV_per_atom": -1.979, "structure_is_from": "the Materials Project"}, {"formula": "KBr3", "space_group": "Pnma", "share_of_atoms": 0.2, "formation_energy_eV_per_atom": -1.036, "structure_is_by_analogy": true}], "energy_above_that_mixture_meV_per_atom": 95}, "structure": {"cell": {"a": 13.518, "b": 17.399, "c": 6.148}, "sites": [["K", "4a", 0, 0.1196, 0], ["K", "8b", 0.1806, 0.388, 0.0316], ["Mg", "4a", 0, 0.2959, 0.5995], ["Br", "4a", 0, 0.2887, 0.1997], ["Br", "4a", 0, 0.4353, 0.6913], ["Br", "8b", 0.1542, 0.2308, 0.7204], ["Br", "8b", 0.1573, 0.0036, 0.269]], "relaxed_in": "r²SCAN+rVV10", "before_relaxation": {"source": "a calculated one from the Alexandria database", "space_group": "Cmc2_1", "cell": {"a": 14.04, "b": 18.207, "c": 6.221}, "sites": [["K", "4a", 0, 0.1173, 0], ["K", "8b", 0.1835, 0.3799, 0.022], ["Mg", "4a", 0, 0.2928, 0.5999], ["Br", "4a", 0, 0.2865, 0.2008], ["Br", "4a", 0, 0.4256, 0.7028], ["Br", "8b", 0.1485, 0.2274, 0.7202], ["Br", "8b", 0.1624, 0.0027, 0.2617]]}}, "notes_on_the_results": {"notes": ["No moments survive from a start with parallel spins.", "Its electrons could fill whole bands, but these overlap the next by at least 1.43 eV.", "In our runs, under 1% of the halogen-rich crystals that began from a measured structure were metals without moments. So the real crystal may distort, split its valences or take moments, and have a gap, though HSE06 seldom opened one in such a metal's own structure."], "on_the_method": {"known_error": "On compounds with a large volume per atom in our tests, it missed measured formation enthalpies by 0.06 eV per atom and volumes by 1.7% on average. Its competing phases and elements may have used any of our builds. Put on one zero, their energies agreed within 0.13 meV per atom in nine of ten, but about one magnetic run in fifty ended in another state."}}, "run_times": {"relaxation_and_ground_state": ["The learned potential PET-MAD, first guess at the structure, which DFT may not use (20 atoms): 13 s on 4 vCPUs (AMD EPYC).", "r²SCAN+rVV10 single point, 2 runs (20 atoms): 29 s (32 k-points, light settings) and 39 s (12 k-points, spin-polarised) on 4 vCPUs (Intel Xeon).", "r²SCAN+rVV10 single point (20 atoms, 32 k-points, spin-polarised, light settings): 15 s on 16 vCPUs (Intel Xeon).", "r²SCAN+rVV10 relaxation, 2 runs (20 atoms): 39 s (54 k-points, 7 steps) and 48 s (120 k-points, 5 steps) on 16 vCPUs (Intel Xeon).", "r²SCAN+rVV10 single point with band energies (20 atoms, 72 k-points, bands at 76 k-points): 41 s on 16 vCPUs (Intel Xeon).", "Together these used 44 vCPU-minutes."]}}